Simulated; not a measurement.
{"formula": "CaPb2P2", "space_group": "P6_3/mmc", "property": "electric field gradients and quadrupole couplings", "method": {"name": "r²SCAN+rVV10", "program": "dft", "known_error": "In our tests on 74 crystals, 83 quadrupole couplings of various elements lay typically 10% from the measured ones, and within 25% four times in five, though small ones can be far off."}, "notes": ["The gradients are for atoms at rest. Vzz is the tensor's principal value of largest size. A coupling is the size of eQVzz/h, for the isotope's tabulated quadrupole moment Q (Stone, IAEA, INDC(NDS)-0833, 2021).", "Spin–orbit coupling is left out, which can move the gradients at and beside Pb. In our tests it moved some heavy elements' by next to nothing, and Bi's in Bi₂Se₃ by over half.", "We haven't compared a gradient at Pb with measurement, so the known error doesn't cover it.", "The remaining notes are on the crystal's structure and ground state.", "Without spin–orbit coupling, the gap in r²SCAN+rVV10 of a compound of Pb, Bi or Po can be far wider than the real one, as it is in PbTe and Bi₂Te₃."], "values": {"sites": {"Ca": {"Vzz_1e21_V_per_m2": 0.187, "asymmetry": 0.0, "Vzz_axis": "along c", "isotope": "43Ca", "quadrupole_coupling_size_MHz": 0.185, "highest_NQR_line_MHz": 0.04}, "Pb": {"Vzz_1e21_V_per_m2": -15.4, "asymmetry": 0.0}, "P": {"Vzz_1e21_V_per_m2": -1.55, "asymmetry": 0.0}}}, "structure": {"cell": {"a": 4.038, "c": 20.968}, "sites": [["Ca", "2a", 0, 0, 0], ["Pb", "4f", "1/3", "2/3", 0.1538], ["P", "4f", "1/3", "2/3", 0.5839]], "relaxed_in": "r²SCAN+rVV10", "starting_structure": "a calculated one, made by putting other elements into a structure from the Materials Project or the Crystallography Open Database and relaxing it with the learned potential PET-OMat"}, "ground_state": {"method": "r²SCAN+rVV10", "program": "dft", "energy_above_hull_meV_per_atom": 32, "magnetic_order": "none"}, "notes_on_the_results": {"notes": ["The remaining notes are on the crystal's structure and ground state.", "The crystal lies 32 meV per atom above another structure of this formula, one from Alexandria in space group R-3m."]}, "run_times": {"this_property": ["r²SCAN+rVV10 single point with electric field gradients (10 atoms, 162 k-points): 35 s on 4 vCPUs (Intel Xeon)."]}}